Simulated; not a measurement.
{"formula": "Na3Y3HfS8", "space_group": "R-3m", "property": "band gap", "method": {"name": "HSE06, without phonons or spin–orbit coupling, but for the values that name the coupling", "program": "dft", "known_error": "In our tests on 150 semiconductors to which it gave 1 to 4 eV, HSE06 missed the measured gap by 0.3 eV on average, and was up to about 1 eV too narrow in ionic ones."}, "notes": ["The change that spin–orbit coupling makes to the gap is from HSE06 made self-consistent with it.", "In our tests on 16 gaps under 4 eV, HSE06 with the coupling was 0.2 eV narrower than measured on average, and it can be 1 eV narrower in an ionic crystal."], "values": {"band_gap_eV": 2.91, "gap_type": "direct", "valence_top_at": "Γ", "conduction_bottom_at": "Γ", "least_direct_gap_eV": 2.91, "band_gap_with_spin_orbit_eV": 2.85, "least_direct_gap_with_spin_orbit_eV": 2.85}, "structure": {"cell": {"a": 7.833, "c": 19.996}, "sites": [["Na", "9d", 0.5, 0, 0.5], ["Y", "9e", 0.5, 0, 0], ["Hf", "3a", 0, 0, 0], ["S", "6c", 0, 0, 0.2572], ["S", "18h", 0.157, 0.843, 0.0725]], "relaxed_in": "r²SCAN", "starting_structure": "a calculated one from the Alexandria database"}, "ground_state": {"method": "r²SCAN", "program": "dft", "energy_above_hull_meV_per_atom": 0, "band_gap_eV": 2.35, "band_gap_with_spin_orbit_eV": 2.3, "magnetic_order": "none"}, "run_times": {"this_property": ["HSE06 single point with band energies (15 atoms, 3×3×3 k-mesh, bands at 3 k-points): 35 s on 16 vCPUs (Intel Xeon).", "HSE06 single point (15 atoms, 16 k-points): 8 s on 16 vCPUs (Intel Xeon).", "HSE06+SOC single point (15 atoms, 16 k-points): 78 s on 16 vCPUs (Intel Xeon).", "Together these used 32 vCPU-minutes."]}}